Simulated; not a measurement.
{"formula": "CuGaO2", "space_group": "R-3m", "property": "point defect", "of": {"defect": "Pr on Cu's site"}, "method": {"name": "HSE06 supercell at one k-point, with the atoms held where r²SCAN left them after a search in PBEsol, and corrected for its size, with the 4f electrons of Pr held in the core, as many as Pr³⁺ has", "program": "VASP 6.6.1, with our DFT code for the band gap and the permittivities, and pydefect 0.10.1 for the correction", "known_error": "This sort of defect wasn't checked systematically, but donors' levels deeper than 0.1 eV were 0.3 eV from measured ones on average, and anion vacancies' 0.5 eV; any level at which the 4f shell of Pr gains or loses an electron is missing, and so is any charge that needs one."}, "notes": ["Charges from +2 to 0 were calculated, in a supercell of 80 atoms whose images lie 10.3 Å apart. There, at one mean-value k-point, away from Γ, VASP relaxed six defect structures with PBEsol, and then, with r²SCAN, the best at each charge that the defect held. A relaxation stops, often at its first step in the second functional, once it is predicted to gain under 4 meV more in the first or 8 meV in the second, and that gain is counted. One that runs out of steps may have up to 50 meV left. The size correction (after Kumagai and Oba) uses a static permittivity of 6.9 to 11.3 by axis.", "The 4f electrons of Pr are held in the core, so any band edge, level or trapping that they would bring is left out.", "Only the nearest neighbours are listed, so longer bonds may be left out.", "The remaining notes are on the crystal's structure and ground state.", "r²SCAN puts Cu's and Ag's filled d levels too high, so such a compound's gap is typically 0.8 to 1.5 eV too narrow, and can close."], "caution": "Some of these results are doubtful; see the notes after them.", "structure": {"cell": {"a": 2.966, "c": 17.149}, "sites": [["Cu", "3a", 0, 0, 0], ["Ga", "3b", 0, 0, 0.5], ["O", "6c", 0, 0, 0.1079]], "relaxed_in": "r²SCAN", "starting_structure": "a calculated one from the Materials Project"}, "values": {"host_band_gap_eV": 2.45, "stable_charges": null, "transition_levels": [{"charges": "+2/+1", "above_valence_band_eV": null, "below_conduction_band_eV": null}, {"charges": "+1/0", "above_valence_band_eV": null, "below_conduction_band_eV": null}]}, "ground_state": {"method": "r²SCAN", "program": "our DFT code", "energy_above_hull_meV_per_atom": 0, "magnetic_order": "none"}, "notes_on_the_results": {"notes": ["VASP then ran HSE06 on two of the defect's structures and on the perfect cell, with the atoms held. Those are the states that were stable in r²SCAN or might become so, and the hybrid hasn't tested any other charge. The valence-band top is the perfect cell's highest level, moved by r²SCAN's step from its k-point to the true top, and the gap of 2.5 eV is HSE06's by our DFT code.", "As the Fermi level rises through the gap, the defect's charge seems to go from +2 to +1, then 0. (+2/+1) isn't settled: at a charge of +1, no state was found that holds its electron, but with a calculated band mass of 0.49 free-electron masses that would be bound too tightly for a hydrogen-like model. (+1/0) isn't settled: at a charge of +1, no state was found that holds its electron, but with a calculated band mass of 0.49 free-electron masses that would be bound too tightly for a hydrogen-like model. It isn't known whether the defect can turn negative.", "Counting from the valence-band top, the study from r²SCAN's energies, in the same gap, has (+2/+1) not settled; (+1/0) not settled. Not all of that study's levels are settled.", "At a charge of +2, it has 6 O at 2.28 to 2.64 Å and 2 Cu at 2.76 Å, where Cu had 2 O at 1.85 Å and 1 Cu at 2.97 Å, and lies 1.3 Å off the site, and 2 Cu atoms have moved 0.8 Å away from the defect's site.", "In HSE06 some of the charge is in a band at a charge of +1, so that state is left out.", "These further numbers aren't settled. A state at a charge of +1 isn't counted, since some of the charge is in a band. If it is counted, then by HSE06's own states, at +2 and +1, (+2/+1) lies 0.33 eV below the conduction-band bottom. The energy of so spread an electron depends on the cell. At its one k-point, the perfect crystal's lowest empty level lies 0.50 eV above the conduction-band bottom, and the electron gains up to 0.15 eV by exchange with itself.", "HSE06 often makes so wide a gap too narrow, by a few tenths of an eV or, in the widest, by over 2 eV, so levels may lie further from one edge or both than is given, and one just inside the true gap may be missed."]}, "run_times": {"this_property": ["Our DFT code, r²SCAN single point (4 atoms, 256 k-points): 2 s on 4 vCPUs (AMD EPYC).", "Our DFT code, HSE06 single point with band energies (4 atoms, 432 k-points, bands at 2 k-points): 19 s on 16 vCPUs (AMD EPYC).", "Our DFT code, r²SCAN single point with band energies (4 atoms, 400 k-points, bands at 4 k-points): 3 s on 4 vCPUs (AMD EPYC).", "Our DFT code, r²SCAN DFPT Γ-point phonons, permittivity and Born charges with their ground state (4 atoms, 432 k-points, further k-points of its own for the field's response): 21 s on 4 vCPUs (AMD EPYC).", "pydefect, finite-size charge corrections, 6 runs: 2 to 4 s each on 4 vCPUs, summing to 18 s.", "Its runs, timed or not, include those on the perfect crystal, and the semilocal search for the defect's structures."]}}